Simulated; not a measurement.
{"material": "amorphous SiO₂/largely crystalline HfO₂ with an oxide layer of 50% Ga and 50% Lu", "family": "dipole layers between amorphous silica and largely crystalline hafnia", "design": {"dopant": "Ga", "codopant": "Lu", "share": 50}, "added_cations_1e14_per_cm2": {"Ga": 3.63, "Lu": 3.63}, "method": "Learned potentials made this structure. NEP89 quenched the two films, and PET-MAD relaxed them, and then, with every mass set to 25 u, melted the middle of the stack at 5000 K, held it at 3200 K for 4.5 ps, cooled it to 1400 K in 9 ps and then to 100 K, and relaxed it. r²SCAN at 500 eV (PAW, Γ point, dipole correction) then relaxed it for up to 12 steps, towards 0.12 eV/Å. Atoms tagged 0 stayed where the potentials put them, and those tagged 2 moved as one body. The undoped stacks' and crystalline oxides' values were calculated beforehand in the DFT code, with the same PAW files. A threshold shift is the vacuum step of a blank, which is the same stack with a layer of HfO₂, less this stack's.", "check_against_measurements": "This method missed its check: for six elements, differences between mean shifts were 0.32 V off, where 0.25 was allowed and predicting no change gives 0.44. That supports a large change's direction, and not its size. The other quantities are unchecked. No measured shift was compared for Ga. No measured shift was compared for Lu.", "limits": "There is no silicon channel, gate metal or fixed charge, and the layer was put at the interface by hand. The potentials have no explicit long-range electrostatics. PET-MAD's energies favour large dipoles more than r²SCAN's do, so it probably exaggerates differences between layers. The slab's free faces can set its gap. The melt's height is fixed by an assumed volume for each oxide, which the added thickness mostly repeats.", "note": "This is one small glass. Its step scatters from glass to glass by 0.6 to 1.2 V, depending on the layer, so only the mean of many is a prediction. A state's shares are as the DFT code divides it among the atoms, and another division would give other shares.", "zero_of_the_shifts": "The blank only adds HfO₂ to HfO₂, which should shift nothing, yet its vacuum step lies 0.26 ± 0.05 V from that of the stack with no layer, for an unknown cause. So the zero of these shifts is unsure by about that much, and those from the blank were mostly more negative than the measured ones.", "threshold_shift_of_all_cells_V": {"mean": 0.022, "standard_error": 0.071, "cells": 127, "mean_from_the_stack_with_no_layer": 0.288}, "r2SCAN": {"vacuum_step_hafnia_less_silica_eV": -1.187, "slab_gap_eV": 3.829, "highest_filled_state_shares": {"O": 0.91, "Si": 0.02, "Hf": 0.02, "Lu": 0.04, "Ga": 0.0}, "lowest_empty_state_shares": {"O": 0.54, "Si": 0.01, "Hf": 0.22, "Lu": 0.06, "Ga": 0.17}, "threshold_shift_V": -0.493, "largest_force_left_eV_per_angstrom": 0.417, "dopants": {"Ga": {"effective_coordination_number": 4.43, "oxygen_bond_angstrom": 1.902, "share_of_its_oxygens_on_Si": 0.21, "share_of_its_oxygens_on_Hf": 0.71}, "Lu": {"effective_coordination_number": 4.67, "oxygen_bond_angstrom": 2.212, "share_of_its_oxygens_on_Si": 0.32, "share_of_its_oxygens_on_Hf": 0.63}}, "Si_O_Si_bridges": 44, "oxygens_on_one_Si": 8, "O_O_bonds": 0}, "structure_from_the_learned_potentials": {"cell_angstrom": [10.5, 10.5, 29.0], "elements": "O O Si O O Si O Si Si O O O Si O O O O O O O O O O Si O O O O O Si Si O Si Si O O O O Si O O O O Si Si O Si Si Si O O Si Si O Si O O O Si O O O Si O Si O O Si O O O Si O O Hf O O O Hf O Hf O O O O O O Hf O O Hf O O O O O Hf O Hf O Hf O Hf O Hf Hf O Hf Hf Hf O Hf O O Hf O O Hf O Hf O Hf O O O O O O O O Hf Hf O Hf O O O O Hf O Hf O O O Lu Ga O Ga O O O Ga Lu O O Ga O O O Lu O Lu O O", "tags": "10111001000001111011110001100110010111100010001010000010110100100001101012122121121112211211112112221122221222212121212211221221111211122221121211111111111111111111", "positions_angstrom": [[7.339, 8.504, 11.789], [4.267, 9.809, 8.859], [1.722, 1.225, 11.517], [3.184, 4.859, 16.614], [2.657, 8.95, 10.629], [1.011, 0.326, 6.812], [6.202, 9.382, 6.938], [5.793, 3.852, 11.503], [4.406, 6.244, 7.28], [1.91, 1.123, 5.71], [3.037, 5.492, 7.671], [6.726, 3.792, 5.251], [10.164, 8.204, 6.699], [1.029, 6.343, 10.072], [8.991, 3.87, 16.488], [8.442, 9.706, 16.503], [8.699, 10.247, 10.515], [7.624, 4.59, 7.669], [5.886, 2.496, 12.352], [9.06, 9.269, 13.762], [2.44, 2.424, 12.319], [2.708, 0.974, 10.246], [8.337, 10.475, 7.929], [10.288, 6.881, 9.24], [7.386, 8.302, 8.978], [1.747, 3.938, 9.397], [8.597, 2.201, 11.846], [5.408, 3.419, 7.532], [9.9, 5.67, 8.234], [2.866, 9.244, 12.248], [7.742, 8.405, 13.371], [10.489, 1.35, 7.517], [3.357, 1.663, 6.237], [1.074, 4.812, 10.596], [8.288, 2.269, 6.597], [10.178, 4.161, 11.129], [1.926, 4.973, 11.943], [4.944, 1.966, 15.454], [8.183, 8.671, 10.401], [9.252, 4.658, 5.747], [2.946, 2.609, 7.518], [0.332, 9.541, 6.086], [4.334, 9.88, 12.762], [2.288, 4.052, 7.846], [7.985, 3.82, 6.279], [8.599, 2.178, 9.233], [9.137, 1.333, 10.594], [4.647, 9.438, 7.318], [2.796, 10.095, 9.422], [0.233, 6.815, 6.064], [1.908, 10.267, 8.036], [6.268, 4.406, 8.522], [8.918, 1.454, 7.835], [4.84, 5.424, 5.915], [9.549, 3.406, 12.458], [10.433, 8.205, 8.313], [2.899, 7.976, 13.305], [6.448, 3.843, 10.004], [7.622, 9.087, 7.592], [9.287, 7.47, 10.408], [4.16, 0.255, 6.465], [5.475, 5.844, 8.489], [7.33, 5.307, 13.592], [4.175, 7.852, 7.071], [10.364, 5.351, 6.702], [8.543, 8.26, 6.539], [1.026, 4.237, 6.845], [3.063, 3.925, 12.381], [3.459, 4.36, 13.868], [4.233, 2.712, 5.321], [0.257, 1.366, 10.825], [5.255, 3.833, 5.936], [4.215, 4.126, 11.273], [6.667, 0.741, 23.689], [6.719, 2.598, 19.576], [6.67, 4.241, 23.699], [1.416, 0.739, 23.69], [0.045, 2.777, 13.545], [2.712, 9.482, 23.32], [0.852, 5.469, 15.192], [6.54, 6.084, 19.579], [9.437, 2.489, 21.93], [5.736, 0.828, 20.101], [0.219, 4.184, 20.12], [0.462, 2.535, 17.967], [9.109, 7.741, 23.742], [6.715, 5.988, 21.737], [4.156, 4.191, 18.168], [3.225, 2.278, 18.02], [6.712, 9.491, 21.732], [1.441, 5.959, 19.644], [8.439, 2.073, 18.613], [8.093, 7.118, 18.955], [8.395, 9.883, 19.244], [6.716, 2.498, 21.735], [2.675, 4.337, 19.531], [2.861, 5.887, 14.996], [1.464, 5.985, 21.737], [2.714, 2.485, 23.323], [6.668, 7.742, 23.691], [6.443, 9.562, 19.406], [7.836, 4.415, 19.444], [7.963, 9.488, 23.316], [4.184, 9.484, 21.93], [0.05, 0.739, 22.216], [7.964, 2.487, 23.32], [3.339, 9.71, 17.995], [7.964, 5.988, 23.322], [2.713, 5.983, 23.325], [0.049, 7.738, 22.216], [3.857, 7.735, 23.747], [4.415, 0.926, 17.066], [3.862, 4.234, 23.749], [1.746, 10.418, 12.509], [5.298, 7.736, 22.22], [2.791, 0.677, 20.068], [4.186, 5.986, 21.937], [9.51, 3.99, 18.44], [1.416, 7.735, 23.692], [0.053, 4.238, 22.22], [0.138, 5.814, 18.061], [1.884, 9.519, 19.513], [9.108, 0.736, 23.741], [9.435, 9.489, 21.924], [7.483, 1.262, 14.725], [3.856, 0.73, 23.743], [1.466, 2.495, 21.736], [4.5, 7.139, 15.409], [5.413, 4.195, 20.078], [0.338, 0.638, 19.758], [3.98, 7.786, 17.408], [5.303, 4.238, 22.224], [5.043, 6.042, 18.189], [1.799, 2.316, 19.58], [5.81, 3.028, 17.787], [4.189, 2.488, 21.936], [1.462, 9.486, 21.733], [9.112, 4.236, 23.743], [5.298, 0.736, 22.217], [2.19, 7.516, 16.342], [9.713, 0.601, 17.941], [1.419, 4.238, 23.698], [0.292, 7.744, 20.158], [9.436, 5.988, 21.933], [0.276, 3.278, 15.522], [4.496, 8.603, 14.261], [7.846, 6.853, 13.812], [9.399, 8.332, 19.106], [6.419, 5.166, 12.257], [6.223, 0.401, 17.663], [10.184, 1.102, 15.973], [8.96, 0.178, 14.944], [0.24, 7.09, 16.376], [0.239, 9.153, 17.988], [6.594, 4.73, 14.881], [6.597, 9.516, 16.29], [6.488, 9.058, 14.267], [5.592, 7.832, 20.156], [5.945, 8.442, 17.659], [5.602, 0.981, 13.682], [4.636, 9.848, 15.696], [6.95, 3.018, 15.898], [2.695, 7.47, 19.115], [8.682, 4.455, 13.319]]}, "structure_after_r2SCAN": {"cell_angstrom": [10.5, 10.5, 29.0], "elements": "O O Si O O Si O Si Si O O O Si O O O O O O O O O O Si O O O O O Si Si O Si Si O O O O Si O O O O Si Si O Si Si Si O O Si Si O Si O O O Si O O O Si O Si O O Si O O O Si O O Hf O O O Hf O Hf O O O O O O Hf O O Hf O O O O O Hf O Hf O Hf O Hf O Hf Hf O Hf Hf Hf O Hf O O Hf O O Hf O Hf O Hf O O O O O O O O Hf Hf O Hf O O O O Hf O Hf O O O Lu Ga O Ga O O O Ga Lu O O Ga O O O Lu O Lu O O", "tags": "10111001000001111011110001100110010111100010001010000010110100100001101012122121121112211211112112221122221222212121212211221221111211122221121211111111111111111111", "positions_angstrom": [[7.316, 8.443, 11.748], [4.267, 9.809, 8.859], [1.733, 1.244, 11.487], [1.978, 4.879, 15.968], [2.316, 8.901, 10.391], [1.011, 0.326, 6.812], [6.202, 9.382, 6.938], [5.682, 3.946, 11.423], [4.406, 6.244, 7.28], [1.91, 1.123, 5.71], [3.037, 5.492, 7.671], [6.726, 3.792, 5.251], [10.164, 8.204, 6.699], [1.018, 6.296, 10.06], [8.457, 4.312, 15.969], [7.85, 9.78, 16.363], [8.774, 10.193, 10.512], [7.624, 4.59, 7.669], [5.748, 2.615, 12.305], [8.83, 9.052, 13.933], [2.667, 2.32, 12.354], [2.781, 0.936, 10.274], [8.337, 10.475, 7.929], [10.288, 6.881, 9.24], [7.386, 8.302, 8.978], [1.682, 3.883, 9.362], [8.609, 2.059, 11.853], [5.408, 3.419, 7.532], [9.9, 5.67, 8.234], [2.5, 9.064, 12.012], [7.524, 8.232, 13.342], [10.489, 1.35, 7.517], [3.357, 1.663, 6.237], [0.921, 4.743, 10.506], [8.288, 2.269, 6.597], [9.956, 4.188, 10.964], [1.705, 4.76, 11.897], [4.262, 2.208, 15.011], [8.192, 8.64, 10.391], [9.252, 4.658, 5.747], [2.946, 2.609, 7.518], [0.332, 9.541, 6.086], [4.054, 9.536, 12.398], [2.288, 4.052, 7.846], [7.985, 3.82, 6.279], [8.599, 2.178, 9.233], [9.171, 1.291, 10.557], [4.647, 9.438, 7.318], [2.777, 10.096, 9.376], [0.233, 6.815, 6.064], [1.908, 10.267, 8.036], [6.268, 4.406, 8.522], [8.918, 1.454, 7.835], [4.84, 5.424, 5.915], [9.47, 3.389, 12.336], [10.433, 8.205, 8.313], [2.278, 7.77, 12.925], [6.436, 3.832, 9.99], [7.622, 9.087, 7.592], [9.292, 7.446, 10.412], [4.16, 0.255, 6.465], [5.475, 5.844, 8.489], [7.162, 5.215, 13.517], [4.175, 7.852, 7.071], [10.364, 5.351, 6.702], [8.543, 8.26, 6.539], [1.026, 4.237, 6.845], [3.034, 3.963, 12.317], [3.37, 4.675, 13.69], [4.233, 2.712, 5.321], [0.308, 1.457, 10.736], [5.255, 3.833, 5.936], [4.105, 4.216, 11.13], [5.774, 1.208, 23.127], [5.816, 3.088, 19.037], [5.777, 4.708, 23.137], [0.523, 1.206, 23.128], [0.135, 2.949, 13.336], [1.819, 9.948, 22.758], [0.158, 5.833, 14.388], [5.606, 6.551, 19.012], [8.544, 2.956, 21.368], [4.862, 1.267, 19.525], [-0.671, 4.735, 19.572], [-0.343, 2.985, 17.542], [8.216, 8.208, 23.18], [5.822, 6.454, 21.175], [3.201, 4.545, 17.47], [2.4, 2.595, 17.486], [5.819, 9.958, 21.17], [0.54, 6.435, 19.058], [7.489, 2.605, 17.891], [7.152, 7.707, 18.568], [7.622, 10.417, 18.855], [5.823, 2.964, 21.173], [1.796, 4.793, 18.893], [2.167, 6.197, 14.347], [0.571, 6.452, 21.175], [1.821, 2.952, 22.761], [5.775, 8.209, 23.128], [5.673, 9.978, 18.922], [6.92, 4.918, 18.774], [7.07, 9.954, 22.754], [3.291, 9.95, 21.368], [-0.843, 1.206, 21.654], [7.072, 2.954, 22.758], [2.564, 10.125, 17.408], [7.071, 6.455, 22.76], [1.82, 6.45, 22.763], [-0.844, 8.205, 21.654], [2.964, 8.202, 23.185], [3.672, 1.255, 16.64], [2.969, 4.7, 23.187], [1.608, 10.401, 12.414], [4.405, 8.202, 21.657], [1.955, 1.093, 19.518], [3.294, 6.452, 21.374], [8.665, 4.516, 17.882], [0.523, 8.202, 23.13], [-0.84, 4.705, 21.658], [-0.728, 6.315, 17.424], [1.09, 9.908, 19.017], [8.216, 1.202, 23.179], [8.542, 9.956, 21.362], [6.634, 0.852, 14.542], [2.964, 1.197, 23.181], [0.574, 2.962, 21.174], [3.818, 7.259, 15.108], [4.534, 4.634, 19.529], [-0.562, 1.279, 19.444], [3.148, 8.182, 16.932], [4.41, 4.704, 21.662], [4.049, 6.4, 17.642], [0.997, 2.756, 19.105], [4.904, 3.378, 17.245], [3.296, 2.954, 21.374], [0.569, 9.953, 21.171], [8.219, 4.703, 23.181], [4.405, 1.202, 21.655], [1.422, 7.747, 15.788], [8.93, 1.128, 17.64], [0.526, 4.705, 23.136], [-0.615, 8.177, 19.564], [8.544, 6.455, 21.371], [-0.097, 3.75, 15.285], [4.297, 8.576, 13.981], [7.846, 6.705, 13.797], [8.562, 8.836, 18.394], [6.306, 5.277, 12.14], [5.546, 0.819, 17.161], [9.272, 1.535, 15.614], [8.397, 0.18, 14.779], [-0.591, 7.378, 15.492], [-0.42, 9.834, 17.633], [6.249, 4.705, 14.695], [6.004, 9.915, 15.866], [6.175, 8.694, 14.136], [4.645, 8.282, 19.604], [5.12, 8.863, 17.189], [4.742, 1.108, 13.315], [4.127, 10.117, 15.082], [6.43, 2.916, 15.676], [1.86, 7.943, 18.632], [8.431, 4.253, 13.211]]}, "run_times": ["melt and quench of 2 cells with the learned potential PET-MAD, 64 runs (164 atoms): 2,019 to 6,539 s each on 4 vCPUs (AMD EPYC, Intel Xeon).", "r²SCAN relaxation, 128 runs (164 atoms): 152 to 1,283 s each on 16 vCPUs (AMD EPYC, Intel Xeon).", "HSE06 single point, 3 runs (164 atoms): 629 to 732 s each on 16 vCPUs (AMD EPYC)."]}